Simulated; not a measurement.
{"formula": "C5H6N4", "space_group": "P-1", "property": "orbital make-up of the electronic states", "method": {"name": "r²SCAN+rVV10, with Löwdin's projections of the states", "program": "our DFT code", "known_error": "In our tests on 61 crystals, our DFT code and VASP agreed within 0.05 eV on a centre and 1 point on a share nine times in ten, but another choice of orbitals often changes a share by 10 to 60% of itself, and typically moves a centre by 0.1 eV, or by 0.3 for an early metal's d and 0.7 for a metal's p."}, "notes": ["Our DFT code projects the states on free atoms' orbitals, made orthogonal by Löwdin's method, and our own script averages over energy, so counts and shares are approximate.", "A shell's centre is the mean energy of the middle 80% of its filled states, over all its element's atoms, and its marks are the means around their 10% and 90% points. Its count includes its share of the bonds, so a formally empty shell has one too.", "Energies are from the valence-band top, and states are counted down to −12 eV. A shell may have gaps between its marks, so its centre is a mean and needn't be a level. Weight in a distant band can pull a mark far out, and the centre too.", "The shares of the highest filled and the lowest empty state are means over any states that are degenerate with them. Those within 0.3 eV can differ, since a flatter band nearby can outweigh that state.", "The rest of the states lies in shells that aren't named, such as most elements' outer s, or in no orbital, as between the atoms.", "The remaining notes are on the crystal's structure and ground state.", "In a crystal of molecules, the gap in r²SCAN+rVV10 was typically 35 to 45% narrower than by G₀W₀ in our tests."], "caution": "Some of these results are doubtful; see the notes after them.", "structure": {"cell": {"a": 5.395, "b": 6.936, "c": 7.563, "alpha": 86.26, "beta": 73.18, "gamma": 81.88}, "sites": [["C", "2i", -0.0024, 0.3385, 0.2456], ["C", "2i", 0.0129, 0.7292, 0.5598], ["C", "2i", 0.0189, 0.8333, 0.2139], ["C", "2i", 0.2036, 0.1256, 0.6397], ["C", "2i", 0.2398, 0.7406, 0.2565], ["H", "2i", 0.0186, 0.8681, 0.0726], ["H", "2i", 0.2318, 0.5046, 0.9], ["H", "2i", 0.3608, 0.2659, 0.1691], ["H", "2i", 0.3829, 0.0477, 0.6603], ["H", "2i", 0.3863, 0.5605, 0.6684], ["H", "2i", 0.423, 0.7084, 0.1498], ["N", "2i", 0.2076, 0.177, 0.4658], ["N", "2i", 0.2149, 0.3275, 0.1149], ["N", "2i", 0.233, 0.5876, 0.7821], ["N", "2i", 0.2384, 0.6868, 0.4297]], "relaxed_in": "r²SCAN+rVV10", "starting_structure": "a measured one from the Crystallography Open Database"}, "values": {"filled_shells": {"C 2p": {"electrons_per_atom": 2.6, "centre_eV": -5.48, "lower_mark_eV": -10.5, "upper_mark_eV": -1.6}, "H 1s": {"electrons_per_atom": 0.6, "centre_eV": -6.48, "lower_mark_eV": -10.4, "upper_mark_eV": -3.5}, "N 2p": {"electrons_per_atom": 3.9, "centre_eV": -3.81, "lower_mark_eV": -9.3, "upper_mark_eV": -0.3}}, "shares_within_0.3_eV_of_the_valence_band_top_percent": {"N 2p": 91, "C 2p": 4, "H 1s": 1, "the rest": 4}, "shares_within_0.3_eV_of_the_conduction_band_bottom_percent": {"C 2p": 58, "N 2p": 37, "H 1s": 1, "the rest": 5}, "shares_of_the_highest_filled_state_percent": {"N 2p": 92, "C 2p": 4, "the rest": 3}, "shares_of_the_lowest_empty_state_percent": {"C 2p": 60, "N 2p": 35, "the rest": 5}}, "ground_state": {"method": "r²SCAN+rVV10", "program": "our DFT code", "energy_above_hull_meV_per_atom": 177, "magnetic_order": "none"}, "notes_on_the_results": {"notes": ["What a shell has below the lowest energy that is counted, as in the 2s bands of N, O and F, is left out, so its count can be short. That limit may run through a band here, so the marks and centres of C 2p and H 1s may depend on it.", "The remaining notes are on the crystal's structure and ground state.", "Its volume ends 8% smaller than in the measured structure from which it began. The calculation leaves out thermal and zero-point expansion."]}, "run_times": {"this_property": ["Our DFT code, r²SCAN+rVV10 single point with density of states (30 atoms, 80 k-points, 704-point k-mesh for the density of states): 91 s on 16 vCPUs (Intel Xeon)."]}}